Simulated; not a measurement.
{"material": "amorphous Al₅₄La₄₆ oxide", "nominal_atomic_percent": {"Al": 21.6, "La": 18.4, "O": 60.0}, "how_its_cells_were_made": "The learned potential PET-MAD-S 1.6 cooled 6 melts of about 100 atoms (starting temperature 3500 to 4000 K) at 76 to 88 K/ps, with its pressure corrected to DFT's, to 45% of their starting temperature, and then to 300 K in a few ps. VASP, in r²SCAN+rVV10 without spin, then relaxed each glass's atoms and volume at 0 K. Springs kept the hot anions from pairing. So fast a quench leaves more disorder than a real glass has, and the composition may really crystallise or unmix.", "cell": "Number 6 of 6. One cell's values scatter about the glass's.", "atoms_in_the_cell": {"Al": 22, "La": 18, "O": 60}, "structure": {"method": "A learned potential's quench, last relaxed in r²SCAN+rVV10 by our DFT code.", "cubic_cell_side_angstrom": 11.214, "positions_angstrom": {"Al": [[10.27, 5.93, 7.82], [2.83, 9.19, 4.87], [6.17, 4.5, 5.16], [7.51, 3.56, 10.46], [0.93, 7.5, 9.71], [3.82, 4.78, 3.2], [11.04, 9.64, 0.55], [10.16, 9.95, 9.28], [3.31, 0.28, 6.83], [5.39, 7.33, 4.52], [0.54, 8.45, 6.91], [8.73, 9.76, 6.89], [0.05, 2.29, 5.36], [8.41, 8.34, 4.53], [5.78, 6.1, 9.43], [7.36, 6.75, 7.02], [4.77, 8.41, 10.92], [1.29, 3.65, 7.64], [3.63, 10.19, 2.01], [3.11, 3.03, 5.02], [9.84, 7.28, 2.36], [0.49, 0.89, 8.06]], "La": [[3.58, 6.63, 7.35], [6.57, 11.02, 9.17], [0.02, 5.48, 4.61], [9.39, 1.22, 0.25], [3.21, 4.5, 10.56], [10.77, 10.36, 3.59], [5.03, 2.83, 7.87], [3.01, 0.36, 9.99], [5.25, 1.9, 1.56], [10.73, 4.8, 0.28], [6.6, 5.67, 1.69], [7.26, 9.97, 1.76], [8.82, 3.02, 7.54], [8.35, 7.57, 10.2], [1.36, 1.98, 1.97], [8.49, 2.68, 3.26], [2.07, 7.23, 2.0], [6.06, 11.13, 4.96]], "O": [[4.86, 6.36, 3.17], [4.69, 9.87, 9.97], [5.03, 5.04, 8.34], [2.51, 9.52, 3.18], [8.14, 8.12, 6.35], [4.37, 6.85, 10.16], [3.87, 7.8, 5.28], [3.7, 1.8, 6.05], [6.42, 1.65, 3.62], [6.16, 6.23, 5.79], [8.93, 8.8, 2.78], [7.02, 0.46, 0.18], [9.37, 6.85, 4.1], [0.46, 9.16, 10.17], [2.25, 5.52, 3.57], [11.13, 5.98, 2.34], [4.37, 4.34, 5.04], [3.18, 0.47, 1.16], [8.56, 5.6, 7.6], [6.82, 3.37, 6.32], [10.9, 4.31, 7.72], [3.65, 8.75, 0.99], [1.56, 6.47, 10.97], [9.23, 3.47, 10.1], [2.46, 4.82, 8.1], [7.27, 3.24, 0.98], [10.0, 3.44, 4.98], [10.3, 2.9, 1.65], [8.91, 0.43, 2.47], [1.72, 7.86, 8.16], [8.47, 9.54, 8.75], [0.5, 1.25, 4.07], [9.41, 9.74, 11.08], [3.19, 2.93, 3.28], [3.82, 10.41, 5.59], [4.53, 0.49, 8.08], [0.02, 8.48, 1.82], [7.01, 4.54, 3.65], [10.55, 6.71, 9.38], [1.53, 2.23, 8.61], [1.19, 8.94, 5.39], [10.69, 1.52, 6.8], [7.01, 2.46, 9.13], [6.54, 7.32, 8.47], [6.44, 8.12, 0.28], [4.43, 4.44, 1.5], [4.22, 2.34, 10.31], [10.59, 0.44, 9.36], [8.89, 6.53, 1.03], [6.91, 5.26, 10.43], [5.18, 10.68, 2.65], [1.49, 3.35, 5.8], [6.61, 8.54, 4.14], [9.11, 9.94, 5.11], [0.23, 0.0, 1.14], [10.54, 9.57, 7.53], [7.48, 11.11, 6.89], [1.47, 3.57, 0.33], [11.05, 6.85, 6.56], [1.85, 11.05, 7.68]]}}, "density": {"method": "The volume that VASP's r²SCAN+rVV10 gave after the learned potential's quench.", "known_error": "It was 4% from the measured density (root mean square) in 45 oxide glasses and dense films.", "g_per_cm3": 4.77}, "thermal_conductivity": {"method": "Calculated by the harmonic theory of Allen and Feldman, in r²SCAN+rVV10 without spin, by our plane-wave PAW DFT code. That relaxed the cell's atoms again at its volume, to 0.003 eV/Å, and found its force constants by perturbation theory, at 500 eV and Γ. They were interpolated to 4×4×4 wavevectors, with the long-ranged forces of the Born charges. A mode's diffusivity sums its couplings to the others by the heat flux, and we gave that sum's delta function a Gaussian's standard deviation of 1.1 meV, which is four spacings of the lower half of the modes. The modes have Bose–Einstein statistics, and the structure is frozen at every temperature. Anharmonicity, the long free paths of sound waves, any electrons' heat and a film's interfaces are left out.", "known_error": "It usually reads low, and it failed its check on films. For about 55 bulk oxide glasses at room temperature, it gave a median 0.8 of the measured value, and 0.65 to 1.1 for eight in ten. About a quarter of those were measured as diffusivities, which we multiplied by our own heat capacities. For 19 oxide and nitride films the median was 0.8 too, but that range was 0.5 to 1.6, and it predicted the changes between one laboratory's films no better than assuming none. In–Zn and In–Ga–Zn oxides read 0.45 to 0.75, and no oxide of Hf or Zr could be checked. Other temperatures are nearly unchecked, and the cold values can be much lower still, as Si₃N₄'s was at 100 K.", "cautions": ["Some of these results are doubtful; see the notes after them."], "at_300_k_w_per_m_k": 0.805, "along_x_y_and_z_at_300_k_w_per_m_k": [0.791, 0.786, 0.839], "by_temperature_w_per_m_k": {"100 K": 0.395, "150 K": 0.555, "200 K": 0.669, "250 K": 0.749, "300 K": 0.805, "400 K": 0.876, "500 K": 0.915, "600 K": 0.939}, "notes_on_the_results": {"cautions": ["In this cell, some interpolated modes away from Γ are imaginary, and are left out."]}}, "dielectric_response": {"method": "Perturbation theory in r²SCAN+rVV10 by our DFT code, on a shifted 2×2×2 mesh, with the ions' part from the harmonic modes at Γ. One soft mode can dominate that part in a cell.", "known_error": "These weren't themselves checked against measurements. In 356 oxide cells both constants were a median 2% above those of a method in VASP, whose static constant erred by about 25% against measured oxides. That one was 1.6 to 1.8 times too high for five of nine films with much La or Zr, and only 0.4 to 0.6 of the four highest measured constants, those of Nb₂O₅, SrTa₂O₆, LaLuO₃ and a bismuth borate.", "electronic_dielectric_constant": 3.44, "static_dielectric_constant": 16.6, "mean_born_charges_e": {"Al": 2.69, "La": 3.93, "O": -2.16}}, "run_times": ["r²SCAN+rVV10 relaxation, perturbation theory with a field and Allen–Feldman sums in our DFT code (100 atoms): 506 s on 16 vCPUs (AMD EPYC)."]}